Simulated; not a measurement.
{"formula": "NaFeV2O7", "space_group": "C2", "property": "refractive index and optical absorption", "method": {"name": "r²SCAN+U by independent particles, moved to HSE06's gap, without excitons, local fields, phonons or spin–orbit coupling", "program": "dft", "known_error": "We have no test on magnets, and in our tests on 54 other crystals with direct gaps over 1.2 eV, it missed the refractive index measured below the gap by 3% on average."}, "notes": ["In a magnet one shift for all transitions is crude, and those within an ion's own shell, which colour many such crystals, are missing.", "The onsets share the error of HSE06's gap. In our tests on 44 magnetic insulators of 3d metals, HSE06 missed the measured gap, mostly an edge of absorption, by 0.7 eV on average, and was usually too wide.", "The remaining notes are on the crystal's structure and ground state.", "In our tests on oxides, the gap in r²SCAN with a U missed measured ones by 0.5 eV on average, and was about as often too wide as too narrow.", "r²SCAN+U can choose the wrong magnetic order, or give one to a crystal that really has none."], "values": {"refractive_index_at_long_wavelengths": 2.11, "electronic_permittivity": 4.43, "refractive_index_at_589_nm": 2.2, "refractive_index_at_589_nm_by_polarisation": {"at 16° from a": 2.14, "along b": 2.2, "at 29° from c": 2.26}, "birefringence_at_long_wavelengths": 0.109, "birefringence_at_589_nm": 0.118, "abbe_number": 16, "onset_of_direct_absorption_at_1_per_μm_eV": 3.82, "onset_above_band_gap_eV": 0.1, "onset_of_direct_absorption_at_10_per_μm_eV": 4.0, "direct_absorption_at_589_nm_per_μm": 0, "efficiency_of_an_ideal_solar_cell_0.5_μm_thick_by_direct_absorption_percent": 0.2}, "structure": {"cell": {"a": 7.147, "b": 8.405, "c": 4.789, "beta": 102.88}, "sites": [["Na", "2a", 0, 0, 0], ["Fe", "2a", 0, 0.3876, 0], ["V", "4c", 0.2102, 0.7293, 0.4153], ["O", "2b", 0, 0.8137, 0.5], ["O", "4c", 0.121, 0.212, 0.2771], ["O", "4c", 0.1547, 0.5524, 0.2515], ["O", "4c", 0.2214, 0.3603, 0.8119]], "relaxed_in": "r²SCAN+U (U = 2.5 eV on Fe and 1 eV on V)", "starting_structure": "a calculated one from the Open Quantum Materials Database"}, "ground_state": {"method": "r²SCAN+U", "program": "dft", "energy_above_hull_meV_per_atom": 1, "magnetic_order": "antiferromagnetic"}, "notes_on_the_results": {"notes": ["Every transition is moved up by 1.00 eV, which makes the least direct gap 3.82 eV, as in HSE06. The band gap in HSE06 is 3.72 eV, and without phonons nothing is absorbed between the two.", "The transition across r²SCAN+U's least direct gap is weak: its Kane energy 2|p|²/m is 0.03 eV, as a mean over polarisations. No transition at that point up to 3.0 eV higher has a mean Kane energy of 1 eV.", "Up to 11 eV, the mean ε₂, smoothed by 0.1 eV, has peaks of 5.3 at 4.9 eV, 5.0 at 5.7 eV, 5.4 at 7.1 eV and 2.8 at 10.1 eV."]}, "run_times": {"this_property": ["HSE06 single point with band energies (22 atoms, 3×3×3 k-mesh, bands at 10 k-points, spin-polarised): 2.0 min on 16 vCPUs (Intel Xeon).", "r²SCAN+U single point with independent-particle optics (22 atoms, 144 k-points, 186 bands, k·p interpolation between the k-points, spin-polarised): 2.9 min on 16 vCPUs (Intel Xeon).", "r²SCAN+U single point with independent-particle optics (22 atoms, 144 k-points, 1 k-point for the optics, 64 empty bands, spin-polarised): 80 s on 16 vCPUs (Intel Xeon).", "Together these used 1.7 vCPU-hours."]}}